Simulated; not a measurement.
{"formula": "Rb3Pu2HfS6", "space_group": "C2/m", "property": "band gap", "method": {"name": "HSE06, without phonons or spin–orbit coupling", "program": "dft", "known_error": "In our tests HSE06 left no gap in two magnets that are measured to have one of about 1 eV or more."}, "notes": ["The calculation keeps the crystal's symmetry, so it could miss a gap that needs orbitals or charges to order, or atoms to pair.", "The remaining notes are on the crystal's structure and ground state.", "A partly filled 5f shell has several states in r²SCAN, and a calculation can end in one that is up to 0.1 eV per atom above the lowest, with another gap and another ranking of the magnetic orders. In our tests, r²SCAN's volumes for metals with moments on plutonium ran from 6% too small to 10% too large.", "The ground state's moments on plutonium are the spins alone, without the orbital moments that spin–orbit coupling brings. The real moments on plutonium, and their order, may be quite different, and in many such metals they vanish.", "DFT can miss strong correlation in the 5f bands of plutonium, so the real states at the Fermi level may be quite different.", "r²SCAN+rVV10 can give a metal moments that are too large, or that the real one lacks, and can choose the wrong order."], "caution": "The crystal's structure or ground state is in some doubt; see the notes after the results.", "structure": {"cell": {"a": 6.959, "b": 12.165, "c": 7.929, "beta": 107.25}, "sites": [["Rb", "2a", 0, 0, 0], ["Rb", "4g", 0, 0.3282, 0], ["Pu", "4h", 0, 0.166, 0.5], ["Hf", "2d", 0, 0.5, 0.5], ["S", "4i", 0.2554, 0, 0.6943], ["S", "8j", 0.2177, 0.3462, 0.6917]], "relaxed_in": "r²SCAN+rVV10", "starting_structure": "a calculated one from the Alexandria database"}, "values": {"band_gap_eV": 0.0}, "ground_state": {"method": "r²SCAN+rVV10", "program": "dft", "energy_above_hull_meV_per_atom": 17, "band_gap_eV": 0.0, "band_gap_with_spin_orbit_eV": 0.0, "magnetic_order": "ferromagnetic", "kind_of_order_is_decided_in_this_method": false}, "notes_on_the_results": {"notes": ["It isn't counted as a half-metal in HSE06: the minority spin has a gap of 3.45 eV, but the Fermi level lies at or beyond its upper edge.", "The remaining notes are on the crystal's structure and ground state.", "The magnetic order is undecided, since the lowest states are too close to rank with confidence."]}, "run_times": {"this_property": ["HSE06 single point with band energies (12 atoms, 48 k-points, bands at 7 k-points, spin-polarised): 12 min on 16 vCPUs (Intel Xeon).", "HSE06 single point with band energies (12 atoms, 48 k-points, bands at 7 k-points, spin-polarised): 23 min on 32 vCPUs (Intel Xeon).", "PBEsol+U single point, 4 runs (12 atoms, 12 k-points, spin-polarised): 20 to 61 s each on 4 vCPUs (Intel Xeon), summing to 2.4 min.", "PBEsol+U search for the lowest filling of the orbitals (12 atoms, 12 k-points, spin-polarised, light settings): 3.8 min on 4 vCPUs (Intel Xeon).", "Together these used 16 vCPU-hours."]}}